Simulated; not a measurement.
{"formula": "AgAu4", "space_group": "Immm", "property": "optical response and colour of a metal", "method": {"name": "r²SCAN", "program": "dft", "known_error": "In our tests on 21 metals, its reflectance near 633 nm missed the measured one by 4 percentage points in the median, but by 19 to 28 in copper, TiN and AuAl₂, and in an earlier test by 38 in VN."}, "notes": ["The spectrum is that of independent particles, without local fields or spin–orbit coupling. The free electrons' damping isn't calculated, but taken as 0.1 eV. The transitions between bands are smeared by 0.1 eV, and their lifetimes, which would smooth peaks and dips, are left out.", "A reflectance is a flat surface's at normal incidence, and the colour is that of its mirror reflection in daylight. They and ε are means over polarisations. The film is free-standing and has that mean ε, and the sunlight is AM1.5G. The sphere is far smaller than the wavelength, and a value for a range is a mean over photon energy. The dip is the lowest clear local minimum from 390 to 750 nm, and its place is only rough.", "r²SCAN puts the filled d bands of Ag and Au too high, so any transitions from them begin too low, in a true metal by some tenths of an eV.", "The lowest plasmon is taken as the first energy at which ε₁ rises through zero with an ε₂ under 2, or under 5 if that zero is sharp."], "structure": {"cell": {"a": 2.9, "b": 4.139, "c": 14.536}, "sites": [["Ag", "2a", 0, 0, 0], ["Au", "4i", 0, 0, 0.1997], ["Au", "4i", 0, 0, 0.401]], "relaxed_in": "r²SCAN", "starting_structure": "a calculated one from the Alexandria database"}, "values": {"unscreened_plasma_energy_of_free_electrons_eV": 8.34, "least_unscreened_plasma_energy_over_polarisations_eV": 8.0, "polarisation_of_plasmon_and_onset": "none, as they are those of the mean ε", "lowest_plasmon_eV": null, "interband_onset_eV": null, "reflectance_percent": {"450 nm": 42, "550 nm": 66, "633 nm": 93, "650 nm": 93}, "permittivity_at_633_nm": {"ε1": -12, "ε2": 1.8}, "dip_in_reflectance": {"wavelength_nm": 410, "reflectance_percent": 38}, "interband_ε2": {"0.5 eV": 60, "0.75 eV": 14, "1 eV": 6.1, "1.25 eV": 3.1, "1.5 eV": 1.8, "2 eV": 0.89, "3 eV": 6.8, "5 eV": 4.4}, "plasmonic_quality_−ε1/ε2_at_633_nm": 6.8, "colour_CIELAB": {"L*": 87, "a*": 14, "b*": 27, "C*": 31}, "sunlight_absorbed_by_an_opaque_piece_percent": 19, "daylight_through_a_10_nm_film_percent": 63, "width_of_hyperbolic_range_eV": 0.0, "absorption_of_a_small_sphere_in_water_um2_per_um3": {"400 to 700 nm": 35, "700 to 1350 nm": 0.76}, "mean_interband_ε2_from_800_to_2500_nm": 11}, "ground_state": {"method": "r²SCAN", "program": "dft", "energy_above_hull_meV_per_atom": 8, "magnetic_order": "none"}, "notes_on_the_results": {"notes": ["The free electrons' plasma energy is 8.34 eV (8.8 along a, 8.0 along b and 8.1 along c). The mean ε₁ first rises through zero at 5.41 eV, but with an ε₂ of 4.0 that is too damped to count as a plasmon. With such a loss a zero counts only if its width is under a fifth of its energy, and this one's width is more than that energy. The mean ε has no plasmon up to 24 eV.", "Up to 8 eV, the mean ε₂ of the transitions between bands has a local peak of 8.0 at 3.4 eV. It is already over 1 at 0.3 eV, the lowest energy that is looked at, so no onset is given. But it falls under 1 higher up. Counting only energies below 5 eV, it stays there longest from 1.85 eV, and that stretch ends at 2.08 eV.", "At 633 nm, depending on the polarisation, it reflects 94% along a, 91% along b and 93% along c, a contrast of 3 points.", "Between 0.5 and 5 eV, a small sphere of it in water absorbs with its most prominent peak at 2.27 eV, where its cross-section for each volume is 70 μm² per μm³ and ε is −4.5 + 3.0i for the polarisation that absorbs most. The sphere's plasmon needs ε₁ near −3.5 and a small ε₂.", "From 5.37 eV to 5.46 eV, ε₁ is negative for one polarisation and positive for another. But to count as hyperbolic it has to be larger in size than ε₂ in both, and no such range is 0.05 eV wide. Within that stretch it comes nearest at 5.41 eV, where ε is 0.01 + 4.1i along a, 0.06 + 4.0i along b and −0.07 + 4.0i along c."]}, "run_times": {"this_property": ["r²SCAN single point with independent-particle optics (5 atoms, 675 k-points, 77 bands, k·p interpolation between the k-points): 1.9 min on 4 vCPUs (Intel Xeon)."]}}